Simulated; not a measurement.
{"formula": "Rb2CuCl4", "space_group": "Cmce", "property": "the elastic constants, and the bulk, shear and Young's moduli", "method": {"name": "small strains, starting from the crystal as relaxed in PBEsol", "program": "our DFT code", "run_in": "PBEsol", "as_run": ["Our DFT code strained the relaxed crystal, in PBEsol."], "by_quantity": ["bulk modulus: PBEsol, Hill's mean"], "in_general": "The cell is strained slightly along each independent direction, its atoms are relaxed, and the elastic constants are read from the stresses, in the ground state's own method and magnetic order. The moduli are Hill's means for a dense polycrystal at 0 K. They say how a perfect crystal gives at first, and nothing of when it yields or breaks. Our DFT code, VASP or ABINIT gives the forces and stresses, and our own scripts fit the constants to them. Outside our DFT code they also relax the atoms, and they correct VASP's stress for its cutoff."}, "notes": ["Our DFT code strained the relaxed crystal, in PBEsol."], "structure": {"cell": {"a": 15.523, "b": 7.024, "c": 7.025}, "sites": [["Rb", "8d", 0.3613, 0, 0], ["Cu", "4a", 0, 0, 0], ["Cl", "8d", 0.1503, 0, 0], ["Cl", "8f", 0, 0.2295, 0.2295]], "relaxed_in": "PBEsol", "starting_structure": "a measured one from the Crystallography Open Database"}, "values": {"bulk_modulus_in_GPa": 15, "shear_modulus_in_GPa": 8, "Young's_modulus_in_GPa": 21}, "notes_on_the_results": {"notes": ["Elastic constants in GPa (atoms relaxed under strains of about 1%, x along a and y in the plane of a and b): C₁₁ = 40.7, C₁₂ = 11.3, C₁₃ = 11.3, C₂₂ = 25.2, C₂₃ = 5.1, C₃₃ = 25.1, C₄₄ = 13.5, C₅₅ = 5.4, C₆₆ = 5.5.", "A polycrystal, by Hill's mean: bulk modulus 15.5 GPa, shear modulus 8.4 GPa, Young's modulus 21.4 GPa, Poisson's ratio 0.27."]}, "run_times": {"this_calculation": ["Our DFT code, PBEsol relaxation in a fixed cell for the elastic constants, 7 runs (28 atoms, 256 k-points, spin-polarised): from 12 min to 32 min (both of those: 7 steps) on 16 vCPUs, summing to 2.6 h.", "Our DFT code, PBEsol single point for the elastic constants (28 atoms, 256 k-points, spin-polarised): 4.2 min on 16 vCPUs (Intel Xeon).", "Together these used 43 vCPU-hours."]}}